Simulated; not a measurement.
{"formula": "Ag2ScAlTe4", "space_group": "I-4", "property": "second-order optical susceptibility", "method": {"name": "r²SCAN perturbation theory to third order, for the electrons at low frequency with the ions held, on the structure from r²SCAN+rVV10", "program": "The DFT code, with our own scripts for the figures over directions", "known_error": "In our tests on 17 crystals with gaps over 1.5 eV in r²SCAN, a main entry was typically 15% from the one measured with infrared light and at worst 3 times it, in NaNO₂, and small entries were far rougher."}, "notes": ["The response has local fields but no excitons, and keeps r²SCAN's own gap, which is about 1.6 eV on its k-mesh, though a mesh can miss the band edges.", "d is half of χ⁽²⁾, in Voigt's notation with x, y and z along a, b and c. Symmetry, and Kleinman's at low frequency, gives the entries that aren't listed, and all change sign in the inverted crystal.", "A powder's d is Kurtz and Perry's root mean square over orientations, which ignores phase matching. The largest d is a size, without its sign.", "The values leave out spin–orbit coupling.", "The remaining notes are on the crystal's structure and ground state.", "r²SCAN+rVV10 puts Cu's and Ag's filled d levels too high, so such a compound's gap is typically 0.6 to 1.1 eV too narrow, and can close."], "structure": {"cell": {"a": 6.351, "c": 12.629}, "sites": [["Ag", "2a", 0, 0, 0], ["Ag", "2c", 0, 0.5, 0.25], ["Sc", "2b", 0, 0, 0.5], ["Al", "2d", 0, 0.5, 0.75], ["Te", "8g", 0.2386, 0.2623, 0.63]], "relaxed_in": "r²SCAN+rVV10", "starting_structure": "a calculated one from the Alexandria database"}, "values": {"powder_d_pm_per_V": 67.7, "largest_d_with_pump_and_harmonic_polarised_alike_pm_per_V": 92.5, "light_polarised_for_that_d": "at θ = 55° from z and φ = −43° from x", "d_pm_per_V": {"d14": 79.9, "d31": -5.75}, "refractive_indices_for_light_polarised": {"across c": 2.779, "along c": 2.773}, "miller_ratio_pm_per_V": 0.224}, "ground_state": {"method": "r²SCAN+rVV10", "program": "dft", "energy_above_hull_meV_per_atom": 100, "magnetic_order": "none"}, "notes_on_the_results": {"notes": ["Miller's ratio is the powder's d over the cube of the mean linear susceptibility. The run bounds its own numerical error at 0.01 pm/V in an entry of d."]}, "run_times": {"this_property": ["r²SCAN DFPT Raman tensors and χ⁽²⁾ with their ground state (8 atoms, 4×4×4 k-mesh, 6×6×6 k-mesh for the density and further k-points of its own for the field's response): 11 min on 16 vCPUs (Intel Xeon)."]}}